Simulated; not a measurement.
{"formula": "Rb3KTl2Cl6", "space_group": "C2/m", "property": "relaxed structure and formation energy", "method": {"name": "r²SCAN+rVV10", "program": "our DFT code"}, "notes": ["A learned potential took the relaxation's first steps, and DFT finished it. No distortion of lower symmetry was looked for, except any that an order of spins or orbitals brings, so the crystal may be unstable against one.", "The values with spin–orbit coupling rest on a further run, with no atom moved. All the others leave it out. In our tests on six compounds, our DFT code and VASP differed by 0.01 eV per atom on average in the coupling's effect on the formation energy.", "The hull is built from a list of measured and predicted phases of these elements, in the same method. Most of those were relaxed by a learned potential and then loosely by DFT, which in a few left the potential's cell as it was.", "Without spin–orbit coupling, which lowers free atoms of Tl, Pb, Bi and Po, the cohesive energy is too high.", "A label such as Rb1 counts that element's sites, in the structure's order.", "The formation energy is relative to bcc Rb, bcc K, hcp Tl and Cl₂ molecules.", "Our list of phases has no other structure of this formula, so none was compared.", "Without spin–orbit coupling, the gap in r²SCAN+rVV10 of a halide of Tl or Pb is typically about 10% too narrow.", "With spin–orbit coupling a gap in r²SCAN+rVV10 is usually too narrow, so it needn't be nearer the real one than the gap without."], "values": {"formation_energy_eV_per_atom": -1.91, "energy_above_hull_meV_per_atom": 17, "cohesive_energy_eV_per_atom": 3.24, "band_gap_eV": 4.29, "gap_is_direct": true, "least_direct_gap_eV": 4.29, "density_g_per_cm3": 3.81, "volume_Å3_per_atom": 33.27, "magnetic_order": "none", "formation_energy_with_spin_orbit_eV_per_atom": -1.88, "band_gap_with_spin_orbit_eV": 4.07, "least_direct_gap_with_spin_orbit_eV": 4.07, "dimensions_of_bonding": 3, "is_polar": false, "nearest_neighbours_Å": {"K–Cl": 3.14, "Tl–Cl": 3.2, "Rb–Cl": 3.24}, "neighbours": {"Rb1": "6 Cl (4 at 3.24 and 2 at 3.28 Å) [RbCl₆ octahedron]", "Rb2": "6 Cl (2 at 3.24, 2 at 3.25 and 2 at 3.26 Å) [RbCl₆ octahedron]", "K": "6 Cl (4 at 3.14 and 2 at 3.15 Å) [KCl₆ octahedron]", "Tl": "6 Cl (4 at 3.20 and 2 at 3.21 Å) [TlCl₆ octahedron]", "Cl1": "1 K at 3.15 Å, 2 Tl at 3.20 Å and 3 Rb (2 at 3.25 and 1 at 3.28 Å)", "Cl2": "1 K at 3.14 Å, 2 Tl at 3.20 and 3.21 Å and 3 Rb (2 at 3.24 and 1 at 3.26 Å)"}, "lowest_mixture_of_other_formulas": [{"formula": "RbCl", "space_group": "Pm-3m", "share_of_atoms": 0.5, "formation_energy_eV_per_atom": -2.282, "structure_is_from": "the Materials Project"}, {"formula": "TlCl", "space_group": "Pm-3m", "share_of_atoms": 0.333, "formation_energy_eV_per_atom": -1.214, "structure_is_from": "the Materials Project"}, {"formula": "KCl", "space_group": "Fm-3m", "share_of_atoms": 0.167, "formation_energy_eV_per_atom": -2.288, "structure_is_from": "the Materials Project"}], "energy_above_that_mixture_meV_per_atom": 17}, "structure": {"cell": {"a": 7.899, "b": 13.669, "c": 7.849, "beta": 109.58}, "sites": [["Rb", "2a", 0, 0, 0], ["Rb", "4g", 0, 0.3305, 0], ["K", "2d", 0, 0.5, 0.5], ["Tl", "4h", 0, 0.1657, 0.5], ["Cl", "4i", 0.2542, 0, 0.7443], ["Cl", "8j", 0.244, 0.3362, 0.7413]], "relaxed_in": "r²SCAN+rVV10", "before_relaxation": {"source": "a calculated one from the Alexandria database", "space_group": "C2/m", "cell": {"a": 8.072, "b": 13.978, "c": 8.04, "beta": 109.54}, "sites": [["Rb", "2a", 0, 0, 0], ["Rb", "4g", 0, 0.3314, 0], ["K", "2d", 0, 0.5, 0.5], ["Tl", "4h", 0, 0.166, 0.5], ["Cl", "4i", 0.2527, 0, 0.7437], ["Cl", "8j", 0.2451, 0.3357, 0.7424]]}}, "notes_on_the_results": {"notes": ["Through its 6 Cl, Tl shares edges with 3 Tl. That count leaves out Rb and K.", "The RbCl in the mixture lies 5 meV per atom below its usual form, which is in space group Fm-3m (COD 9009736).", "No moments survive from a start with parallel spins.", "The band gap is direct, at the zone-boundary point k = (0, 0, 0.5). The valence bands are as high at a point near k = (0.08, 0, −0.33), to within 0.01 eV. Here k is in the reciprocal axes of the conventional cell."], "on_the_method": {"known_error": "On compounds with a large volume per atom in our tests, it missed measured formation enthalpies by 0.06 eV per atom and volumes by 1.7% on average. Its competing phases and elements may have used any of our builds. Put on one zero, their energies agreed within 0.13 meV per atom in nine of ten, but about one magnetic run in fifty ended in another state."}}, "run_times": {"relaxation_and_ground_state": ["The learned potential PET-MAD, first guess at the structure, which DFT may not use (12 atoms): 13 s on 4 vCPUs (AMD EPYC).", "Our DFT code, r²SCAN+rVV10 single point, 2 runs (12 atoms, 3×3×3 k-mesh): 10 s and 13 s (spin-polarised) on 4 vCPUs.", "Our DFT code, r²SCAN+rVV10 relaxation, 2 runs (12 atoms): 7 s (96 k-points, 2 steps) and 9 s (3×3×3 k-mesh, 6 steps) on 16 vCPUs (AMD EPYC).", "Our DFT code, r²SCAN+rVV10 single point with band energies, 2 runs (12 atoms, 3×3×3 k-mesh): 6 s (bands at 25 k-points) and 11 s (bands at 82 k-points) on 16 vCPUs (AMD EPYC).", "Our DFT code, r²SCAN+rVV10+SOC single point with band energies, 2 runs (12 atoms, 3×3×3 k-mesh): 11 s (with a search for the band edges over many further k-points) and 13 s (bands at 12 k-points) on 16 vCPUs (AMD EPYC).", "Together these used 18 vCPU-minutes."]}}